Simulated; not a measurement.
{"formula": "Ba3IrO5", "space_group": "Immm", "property": "vacancy", "of": {"defect": "Ir vacancy", "charge": 0}, "method": {"name": "r²SCAN supercell, relaxed in a fixed cell", "program": "dft", "known_error": "In 25 pure metals the vacancy's energy was 0.3 eV from the measured one on average and up to 1.1 eV off; no alloy or metallic compound was checked, and of magnetic compounds only two oxides, whose O vacancies were 0.3 and 0.9 eV too high."}, "notes": ["The values leave out spin–orbit coupling.", "The remaining notes are on the crystal's structure and ground state.", "Without a U, r²SCAN can turn an insulating oxide or halide with moments into a metal.", "r²SCAN can give a metal moments that are too large, or that the real one lacks, and can choose the wrong order."], "caution": "The crystal's structure or ground state is in some doubt; see the notes after the results.", "structure": {"cell": {"a": 3.881, "b": 6.183, "c": 12.504}, "sites": [["Ba", "2a", 0, 0, 0], ["Ba", "4j", 0.5, 0, 0.2855], ["Ir", "2c", 0.5, 0.5, 0], ["O", "2d", 0.5, 0, 0.5], ["O", "8l", 0, 0.2368, 0.3815]], "relaxed_in": "r²SCAN", "starting_structure": "a calculated one, made by putting other elements into a structure from the Materials Project or the Crystallography Open Database and relaxing it with the learned potential PET-OMat"}, "values": {"formation_energy_with_its_atom_put_in_its_element_eV": null, "element_as": null, "change_of_net_moment_muB": null}, "ground_state": {"method": "r²SCAN", "program": "dft", "energy_above_hull_meV_per_atom": 21, "magnetic_order": "ferromagnetic", "kind_of_order_is_decided_in_this_method": false}, "notes_on_the_results": {"notes": ["Its energy isn't settled. It changes the moments of atoms over 5.4 Å away by up to 0.6 μB, so the supercell has left the crystal's magnetic state. In a supercell of 72 atoms that repeats every 9.9 Å, the calculation gave 2.33 eV for the vacancy, against fcc Ir (space group Fm-3m). The cell's net moment changed by +4.92 μB. A lone vacancy's energy in this crystal may be very different, so nothing here counts as a value. A learned potential (PET-OMat) finds the crystal itself ready to distort, which may be its own error, so DFT started from the undistorted crystal. Other minima weren't looked for, and one may be lower.", "The remaining notes are on the crystal's structure and ground state.", "The magnetic order is undecided, since the lowest states are too close to rank with confidence.", "Spin–orbit coupling takes the ground state's largest spin moment from 0.35 to 0.22 μB."]}, "run_times": {"this_property": ["The learned potential PET-OMat, relaxations of a supercell with a vacancy (71 atoms, 1 defect position): 65 s on 16 vCPUs (AMD EPYC).", "r²SCAN relaxation in a fixed cell, 2 runs (16 k-points, spin-polarised): 2.1 min (72 atoms, 6 steps) and 4.4 min (71 atoms, 12 steps) on 16 vCPUs (Intel Xeon).", "r²SCAN single point, 3 runs (9 atoms, spin-polarised): from 23 s (128 k-points) to 55 s (1,024 k-points) on 4 vCPUs (Intel Xeon), summing to 2.2 min.", "r²SCAN single point (71 atoms, 128 k-points, spin-polarised): 6.5 min on 16 vCPUs (Intel Xeon).", "Together these used 3.9 vCPU-hours.", "Its runs, timed or not, include those on the perfect crystal, but not any shared ones behind its element's energy."]}}